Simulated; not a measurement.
{"formula": "AgIrAsO6", "space_group": "P-31c", "property": "Mössbauer parameters", "of": {"nucleus": "193Ir"}, "method": {"name": "r²SCAN", "program": "dft", "known_error": "These runs use the DFT code's usual PAW data, as the ground state did."}, "notes": ["The hyperfine field rests on the calculated magnetic order, leaves out its orbital and dipolar parts, which can be as large, and isn't given as a value. It has hardly been tested at this nucleus, and may be several times off.", "Spin–orbit coupling is left out, which can move the gradients at and beside Ir. In our tests it moved some heavy elements' by next to nothing, and Bi's in Bi₂Se₃ by over half.", "The gradients are those of the magnetic state, whose order, uneven filling of the orbitals or slight distortion can give a site a gradient or an asymmetry that the structure's symmetry forbids.", "The gradient at Ir depends on how its open d shell is filled, which spin–orbit coupling, left out here, can change. In our tests on four salts of Fe with nearly degenerate d orbitals, the splittings were mostly 1.6 to 3 times too large.", "The line was fitted to shifts from −2.26 to +0.26 mm/s, so one outside that range may be further off.", "The remaining notes are on the crystal's structure and ground state.", "Without a U, r²SCAN can turn an insulating oxide or halide with moments into a metal.", "The magnetic orders were compared without spin–orbit coupling, which is strong on Ir, and can change which is lowest.", "r²SCAN can give a metal moments that are too large, or that the real one lacks, and can choose the wrong order."], "caution": "The crystal's structure or ground state is in some doubt; see the notes after the results.", "structure": {"cell": {"a": 5.037, "c": 9.64}, "sites": [["Ag", "2b", 0, 0, 0], ["Ir", "2c", "1/3", "2/3", 0.25], ["As", "2d", "2/3", "1/3", 0.25], ["O", "12i", 0.0126, 0.3812, 0.6422]], "relaxed_in": "r²SCAN", "starting_structure": "a calculated one from the Alexandria database"}, "values": {"sites": {"Ir": {"isomer_shift_mm_per_s": 0.32, "quadrupole_splitting_mm_per_s": 0.9, "Vzz_1e21_V_per_m2": 5.54, "asymmetry": 0.59, "Vzz_axis": "at right angles to c", "contact_hyperfine_field_T": null}}}, "ground_state": {"method": "r²SCAN", "program": "dft", "energy_above_hull_meV_per_atom": 47, "magnetic_order": "antiferromagnetic"}, "notes_on_the_results": {"notes": ["The parameters are for atoms at rest. Velocities are for the γ ray of 73 keV. The splitting has the sign of eQVzz, for the ground level's tabulated quadrupole moment Q of +751 mb (Stone, IAEA, INDC(NDS)-0833, 2021).", "At Ir, a coarser mesh of k-points changes the quadrupole splitting by 0.05 mm/s.", "At Ir the calculation gives a contact hyperfine field of size 50.3 T.", "By Löwdin's projections in the DFT code, Ir's d orbitals hold 6.69 electrons, and dxy + dx²−y² − (dxz + dyz)/2 − dz² is +0.12, with z along the axis of Vzz. These counts move charge from anions to cations, so they compare only between sites with like neighbours, and to about 0.03 electron. A positive imbalance makes Vzz more positive, but uneven p orbitals, which aren't counted, often outweigh it.", "The isomer shift is against Ir metal, from the density at the nucleus by a straight line that is fitted to the measured shifts of 7 sites. So few sites make the known error itself unsure, and five of them are complex ions, which we calculated in salts of our own choice.", "The remaining notes are on the crystal's structure and ground state.", "In its magnetic order, a distortion strains the crystal by up to 1.1% and shifts atoms by up to 0.03 Å, which is averaged out in the structure that is given."]}, "run_times": {"this_property": ["r²SCAN single point with electric field gradients (36 atoms, 250 k-points, spin-polarised): 99 s on 16 vCPUs (Intel Xeon).", "r²SCAN single point with electric field gradients on a coarser k-mesh as a check (36 atoms, 128 k-points, spin-polarised): 87 s on 16 vCPUs (Intel Xeon).", "r²SCAN single point (36 atoms, 300 k-points, spin-polarised): 2.6 min on 16 vCPUs (AMD EPYC).", "Together these used 91 vCPU-minutes."]}}